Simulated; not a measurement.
{"formula": "LaMg5Sb4", "space_group": "P-3m1", "property": "relaxed structure and formation energy", "method": {"name": "r²SCAN+rVV10", "program": "dft", "known_error": "On compounds with a large volume per atom in our tests, it missed measured formation enthalpies by 0.06 eV per atom and volumes by 1.7% on average. Its competing phases and elements may have used one too. Put on one zero, their energies agreed within 0.13 meV per atom in nine of ten, but about one magnetic run in fifty ended in another state."}, "notes": ["A learned potential took the relaxation's first steps, and DFT finished it. No distortion of lower symmetry was looked for, except any that an order of spins or orbitals brings, so the crystal may be unstable against one.", "The values with spin–orbit coupling rest on a further run, with no atom moved. All the others leave it out.", "The hull is built from a list of measured and predicted phases of these elements, in the same method. Most of those were relaxed by a learned potential and then loosely by DFT, which in a few left the potential's cell as it was.", "The states at the Fermi level are averaged over about 0.1 eV.", "A label such as Mg1 counts that element's sites, in the structure's order.", "The formation energy is relative to double hcp La, hcp Mg and rhombohedral Sb.", "Our list of phases has no other structure of this formula, so none was compared."], "values": {"formation_energy_eV_per_atom": -0.671, "energy_above_hull_meV_per_atom": 2, "cohesive_energy_eV_per_atom": 3.12, "band_gap_eV": 0.0, "states_at_fermi_level_per_eV_per_atom": 0.25, "unenhanced_sommerfeld_coefficient_mJ_per_K2_per_mol_of_atoms": 0.58, "density_g_per_cm3": 4.53, "volume_Å3_per_atom": 27.42, "magnetic_order": "none", "formation_energy_with_spin_orbit_eV_per_atom": -0.671, "band_gap_with_spin_orbit_eV": 0.0, "states_at_fermi_level_with_spin_orbit_per_eV_per_atom": 0.25, "dimensions_of_bonding": 3, "is_polar": false, "nearest_neighbours_Å": {"Mg–Sb": 2.82, "La–Sb": 3.3}, "neighbours": {"La": "6 Sb at 3.30 Å [octahedron]", "Mg1": "6 Sb at 3.13 Å and 6 Mg at 3.68 Å", "Mg2": "4 Sb (3 at 2.82 and 1 at 2.91 Å) and 3 Mg at 3.34 Å", "Mg3": "4 Sb (3 at 2.82 and 1 at 2.92 Å) and 6 Mg (3 at 3.34 and 3 at 3.68 Å)", "Sb1": "7 Mg (3 at 2.82, 1 at 2.91 and 3 at 3.13 Å)", "Sb2": "4 Mg (3 at 2.82 and 1 at 2.92 Å) and 3 La at 3.30 Å"}, "shortest_distances_of_other_pairs_Å": {"La–Mg": 3.92}, "lowest_mixture_of_other_formulas": [{"formula": "Mg3Sb2", "space_group": "Ia-3", "share_of_atoms": 0.5, "formation_energy_eV_per_atom": -0.492, "structure_is_from": "the Materials Project"}, {"formula": "LaMg2Sb2", "space_group": "P-3m1", "share_of_atoms": 0.5, "formation_energy_eV_per_atom": -0.855, "structure_is_from": "Alexandria"}], "energy_above_that_mixture_meV_per_atom": 2}, "structure": {"cell": {"a": 4.624, "c": 14.812}, "sites": [["La", "1a", 0, 0, 0], ["Mg", "1b", 0, 0, 0.5], ["Mg", "2d", "1/3", "2/3", 0.1936], ["Mg", "2d", "1/3", "2/3", 0.6713], ["Sb", "2d", "1/3", "2/3", 0.3897], ["Sb", "2d", "1/3", "2/3", 0.8687]], "relaxed_in": "r²SCAN+rVV10", "before_relaxation": {"source": "a guess, made by putting other elements into another crystal's structure, and relaxing or resizing it with learned potentials", "space_group": "P-3m1", "cell": {"a": 4.64, "c": 14.837}, "sites": [["La", "1a", 0, 0, 0], ["Mg", "1b", 0, 0, 0.5], ["Mg", "2d", "1/3", "2/3", 0.1966], ["Mg", "2d", "1/3", "2/3", 0.6707], ["Sb", "2d", "1/3", "2/3", 0.3901], ["Sb", "2d", "1/3", "2/3", 0.8707]]}}, "notes_on_the_results": {"notes": ["The Mg₃Sb₂ in the mixture lies 7 meV per atom below its usual form, which is in space group P-3m1 (COD 1539534).", "The relaxed crystal is itself among the listed phases, one built by analogy with a form of SmMg₅Sb₄.", "No lower state came from starting with parallel or opposed spins."]}, "run_times": {"relaxation_and_ground_state": ["The learned potential PET-MAD, first guess at the structure, which DFT may not use (10 atoms): 16 s on 4 vCPUs (AMD EPYC).", "r²SCAN+rVV10 single point, 5 runs (10 atoms): from 8 s to 17 s (both of those: 144 k-points, spin-polarised, light settings) on 4 vCPUs (AMD EPYC), summing to 67 s.", "r²SCAN+rVV10 single point, 4 runs: from 8 s (10 atoms, 432 k-points) to 22 s (20 atoms, 128 k-points, spin-polarised, light settings) on 16 vCPUs (AMD EPYC), summing to 56 s.", "r²SCAN+rVV10 relaxation (10 atoms, 192 k-points, 5 steps): 9 s on 16 vCPUs (AMD EPYC).", "r²SCAN+rVV10 single point with band energies (10 atoms, 225 k-points, bands at 116 k-points): 10 s on 16 vCPUs (AMD EPYC).", "r²SCAN+rVV10 single point with density of states (10 atoms, 98 k-points, 784-point k-mesh for the density of states): 6 s on 16 vCPUs (AMD EPYC).", "r²SCAN+rVV10+SOC single point with density of states (10 atoms, 98 k-points, 784-point k-mesh for the density of states): 18 s on 16 vCPUs (AMD EPYC).", "Together these used 32 vCPU-minutes."]}}